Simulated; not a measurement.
{"formula": "Li4Ni3SnO8", "space_group": "C2/m", "property": "relaxed structure and formation energy", "method": {"name": "r²SCAN+U (U = 2.4 eV on Ni)", "program": "dft", "known_error": "On oxides and halides with a U in our tests, it missed measured formation enthalpies by 0.03 eV per atom and volumes by 1% on average. Its competing phases and elements may have used any of our builds. Put on one zero, their energies agreed within 0.13 meV per atom in nine of ten, but about one magnetic run in fifty ended in another state."}, "notes": ["A learned potential took the relaxation's first steps, and DFT finished it. No distortion of lower symmetry was looked for, except any that an order of spins or orbitals brings, so the crystal may be unstable against one.", "The values with spin–orbit coupling rest on a further run, with no atom moved and the spins started along c. All the others leave it out.", "The hull is built from a list of measured and predicted phases of these elements, in the same method. Most of those were relaxed by a learned potential and then loosely by DFT, which in a few left the potential's cell as it was.", "The energies of the metals with a U, and of O₂, F₂ and Cl₂, each have a shift that is fitted to measured formation enthalpies.", "A label such as Li1 counts that element's sites, in the structure's order.", "The formation energy is relative to bcc Li, Ni's fitted energy, grey Sn and O₂'s fitted energy.", "In our tests on oxides of divalent Mn or Ni, the gap in r²SCAN with a U was mostly too narrow, by up to 1.8 eV.", "r²SCAN+U can choose the wrong magnetic order, or give one to a crystal that really has none."], "caution": "Some of these results are doubtful; see the notes after them.", "values": {"formation_energy_eV_per_atom": -1.687, "energy_above_hull_meV_per_atom": 23, "band_gap_eV": 0.36, "density_g_per_cm3": 5.15, "volume_Å3_per_atom": 9.09, "magnetic_order": "ferromagnetic", "kind_of_order_is_decided_in_this_method": true, "net_moment_μB_per_formula_unit": 4.0, "formation_energy_with_spin_orbit_eV_per_atom": -1.686, "band_gap_with_spin_orbit_eV": 0.36, "dimensions_of_bonding": 3, "is_polar": false, "nearest_neighbours_Å": {"Ni–O": 1.92, "Sn–O": 2.03, "Li–O": 2.04}, "neighbours": {"Li1 and Li2": "6 O at 2.10 to 2.14 Å [LiO₆ octahedron, angles 81 to 99°]", "Li3": "6 O (2 at 2.04, 2 at 2.21 and 2 at 2.29 Å) [LiO₆ octahedron, uneven bonds, angles 87 to 93°]", "Ni1": "6 O (2 at 2.07 and 4 at 2.08 Å) [NiO₆ octahedron, angles 81 to 99°]", "Ni2": "6 O (2 at 1.92, 2 at 1.93 and 2 at 2.15 Å) [NiO₆ octahedron, uneven bonds, angles 86 to 94°]", "Sn": "6 O (2 at 2.03 and 4 at 2.07 Å) [SnO₆ octahedron]", "O1": "3 Ni (2 at 1.92 and 1 at 2.07 Å) and 3 Li (1 at 2.10 and 2 at 2.29 Å)", "O2 and O3": "1 Sn at 2.03 to 2.07 Å, 3 Li at 2.04 to 2.21 Å and 2 Ni at 1.93 to 2.15 Å"}, "shortest_distances_of_other_pairs_Å": {"Li–Ni": 2.94, "Li–Sn": 2.94, "Li–Li": 2.95, "Ni–Ni": 2.95, "Ni–Sn": 2.95}, "lowest_mixture_of_other_formulas": [{"formula": "Li2NiO3", "space_group": "C2/m", "share_of_atoms": 0.375, "formation_energy_eV_per_atom": -1.604, "structure_is_from": "the Materials Project"}, {"formula": "Li2SnO3", "space_group": "C2/c", "share_of_atoms": 0.375, "formation_energy_eV_per_atom": -2.135}, {"formula": "NiO", "space_group": "Fm-3m", "share_of_atoms": 0.25, "formation_energy_eV_per_atom": -1.234, "structure_is_from": "the Materials Project"}], "energy_above_that_mixture_meV_per_atom": 23}, "structure": {"cell": {"a": 10.187, "b": 5.93, "c": 5.933, "beta": 125.79}, "sites": [["Li", "2a", 0, 0, 0], ["Li", "2b", 0, 0.5, 0], ["Li", "4e", 0.25, 0.25, 0], ["Ni", "2c", 0, 0, 0.5], ["Ni", "4f", 0.25, 0.25, 0.5], ["Sn", "2d", 0, 0.5, 0.5], ["O", "4i", 0.2483, 0, 0.7037], ["O", "4i", 0.2543, 0, 0.2407], ["O", "8j", 0.0171, 0.2513, 0.2744]], "relaxed_in": "r²SCAN+U (U = 2.4 eV on Ni)", "before_relaxation": {"source": "a calculated one from the Alexandria database", "space_group": "C2/m", "cell": {"a": 10.293, "b": 5.995, "c": 6.004, "beta": 125.67}, "sites": [["Li", "2a", 0, 0, 0], ["Li", "2b", 0, 0.5, 0], ["Li", "4e", 0.25, 0.25, 0], ["Ni", "2c", 0, 0, 0.5], ["Ni", "4f", 0.25, 0.25, 0.5], ["Sn", "2d", 0, 0.5, 0.5], ["O", "4i", 0.2479, 0, 0.7055], ["O", "4i", 0.2542, 0, 0.242], ["O", "8j", 0.0165, 0.2505, 0.2737]]}}, "notes_on_the_results": {"notes": ["Through its 6 O, Li1 shares edges with 6 Li and 6 Ni, and corners with 6 Sn. Through their 6 O, Li2 and Li3 each share edges with 6 Li, 4 Ni and 2 Sn, and corners with 6 Ni. Through its 6 O, each Ni shares edges with 6 Li, 4 Ni and 2 Sn, and corners with 6 Li. Through its 6 O, Sn shares edges with 6 Li and 6 Ni, and corners with 6 Li.", "Another structure of this formula, one from the Materials Project in space group C2/m too, with much the same sites, lies 11 meV per atom above the crystal.", "Occupations of the d shells' natural orbitals, out of 1 for each spin, with U = 2.4 eV on Ni: Ni1, majority 1.00 × 4, 0.99 and minority 1.00 × 2, 0.99, 0.16 × 2; Ni2, majority 1.00 × 2, 0.99 × 2, 0.63 and minority 1.00 × 3, 0.34, 0.23.", "The electrons with a U may settle in several states, and this is the lowest that a search found in this cell.", "Whether the band gap is direct is left open, since the calculated cell is nearly 4 copies of a smaller one, whose bands it folds together."]}, "run_times": {"relaxation_and_ground_state": ["The learned potential PET-OMat, first guess at the structure, which DFT may not use (16 atoms): 12 s on 4 vCPUs (AMD EPYC).", "r²SCAN+U single point, 12 runs (16 atoms): from 11 s (72 k-points, light settings) to 33 s (4×4×4 k-mesh, spin-polarised) on 4 vCPUs (Intel Xeon), summing to 4.3 min.", "r²SCAN+U single point, 10 runs (spin-polarised): from 12 s (16 atoms, 72 k-points, light settings) to 27 s (32 atoms, 48 k-points, light settings) on 16 vCPUs (Intel Xeon), summing to 2.8 min.", "r²SCAN+U search for the lowest filling of the orbitals, 3 runs (16 atoms, 16 k-points, spin-polarised, light settings): 17 to 31 s each on 4 vCPUs (Intel Xeon), summing to 75 s.", "r²SCAN+U relaxation, 4 runs (spin-polarised): from 17 s (16 atoms, 300 k-points, 2 steps) to 70 s (32 atoms, 192 k-points, 6 steps) on 16 vCPUs (Intel Xeon), summing to 2.7 min.", "r²SCAN+U single point with band energies, 2 runs (16 atoms, 384 k-points, spin-polarised): 26 s (bands at 32 k-points) and 33 s (bands at 240 k-points) on 16 vCPUs (Intel Xeon).", "r²SCAN+U single point with band energies (16 atoms, 72 k-points, bands at 15 k-points, spin-polarised): 30 s on 4 vCPUs (Intel Xeon).", "r²SCAN+U+SOC single point with band energies (16 atoms, 72 k-points, bands at 15 k-points): 21 s on 16 vCPUs (Intel Xeon).", "Together these used 2.2 vCPU-hours."]}}